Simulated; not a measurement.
{"step": "AlH2(acac)* → AlH(acac)* + H*", "abbreviations": {"acac": "acetylacetonate, C5H7O2"}, "face": "Ir(111)", "about": "Part of a network of reactions for the thermal atomic layer deposition of Ir on itself. The slab was cut from the crystal at rev-vdW-DF2's lattice (a = 3.859 Å), and is 11.1 Å thick, with its lowest 67% of atoms held. In rev-vdW-DF2's tests of this slab with Cl, CO and an adatom, a finer k-mesh than the energies' moved an energy of adsorption by up to 0.02 eV (1.0%), a wider cell (where the site was the same) by 0.05 eV (2.3%), and more held layers by 0.06 eV (2.9%), where the percentages are of those energies' mean size.", "method": "Plane-wave PAW DFT in our DFT code. rev-vdW-DF2 made the structures and vibrations, from starts that learned potentials proposed, and r²SCAN+rVV10, optB88-vdW and RPBE are single points on those structures. optB88-vdW is close kin to rev-vdW-DF2, so their agreement shows little, and RPBE has no dispersion, so it binds large fragments too weakly. A star marks what is adsorbed. Each fragment is alone in its cell on a clean face, where a film that grows is crowded and rough. Energies are electronic, with no zero-point energy unless they say so. The slab is Ir96, with its lowest 64 atoms held, in a cell of 1.03 nm² by 30 Å, with a dipole correction. Its k-mesh is 2×2 shifted for structures and 3×3 shifted for energies, which are extrapolated from a Gaussian smearing of 0.2 eV. Each energy had a search for lower electronic states. rev-vdW-DF2's also tested for a magnet, and the other methods have spin only where it found one. Wavenumbers are with the slab held still, so by the reduced mass the stretch of a bond to one of its atoms is too low, by up to about half where that atom is much the lighter. Reactants and products are each at their lowest found, and apart, from runs that aren't among those timed here. Free molecules and solids were relaxed in rev-vdW-DF2 too, in cells and meshes of their own, and each method has one cutoff for them and the slab. Atoms count as bonded within 1.22 times the sum of their covalent radii plus 0.1 Å, and hollows of different stacking aren't told apart.", "search": "The learned potential PET-MAD began 18 scans and 40 guesses with the bonds half made, and refined the lowest, which it also tried at 24 other places. Another learned potential climbed from 32 copies of the lowest tops. A second search began from a low pose of AlH2(acac)* that DFT had relaxed, and DFT also tried pulling that apart. DFT tried 3 of the lowest paths, and a lower one may exist. Moves between sites and conformers are taken to be faster than the step. One calculator jumped between all these structures, which is the likely cause of any warning on its trajectory's energy.", "known_errors": ["Against 15 barriers of small molecules on Ru, Rh, Ir and NiAl, derived from measurements (three are those of functionals that match molecular beams, one of them RPBE), the mean absolute error was 0.41 eV (46% of the mean size) in rev-vdW-DF2, 0.50 (55%) in r²SCAN+rVV10, 0.35 (39%) in optB88-vdW and 0.16 (18%) in RPBE. On average rev-vdW-DF2 put the 7 from the gas 0.56 eV (77%) too low, the 5 splittings on the surface 0.29 eV (31%) too low and the 3 recombinations 0.28 eV (22%) too high. In rev-vdW-DF2, 29 differences between them of over 0.2 eV (0.87 on average) were 58% off, and 86% had the right sign. So rev-vdW-DF2 missed our pass mark (0.2 eV and 25%, with differences under 50% off and 85% right in sign). RPBE met it. Trends between faces are barely tested. No measured case had a halogen, a precursor or a large ligand, or was on Mo or a silicide.", "In all 26 whole reactions that were checked against tabulated enthalpies (of metal halides, carbonyls and RuO₄), all four methods put the way from the gaseous precursor to the film too far uphill, by a mean 1.6 to 1.9 eV a molecule (47% to 57% of the mean size). Their spread doesn't show this error, and how it's shared among the steps is unknown.", "A random 162 steps were searched again on PET-MAD alone, about three times as hard and from another seed. In rev-vdW-DF2 its top was over 0.1 eV lower (about 14% of a typical barrier) in 24, and that much higher in 11. Only 10 of the lower ones were converged saddles that lead to the products, and those were at most 0.5 eV lower.", "As a test of the program alone, VASP made r²SCAN+rVV10 single points on the same structures for 1099 steps of smaller fragments without spin. Its barriers differed from our DFT code's by a mean 0.004 eV (0.6% of their mean size), and by at most 0.03."], "outcome": "The top is a saddle that was converged on DFT's forces, with a negative curvature along its mode. DFT relaxations from its two sides gave the structures before and after it. Those could stop at 0.05 eV/Å, so either may be a shelf and no true minimum. The Al–H distance is already 2.05 Å in the minimum before this saddle, as such a bond is stretched in the reactant too.", "top_above_the_reactants_eV": {"rev-vdW-DF2": 0.07, "r²SCAN+rVV10": 0.1, "optB88-vdW": 0.08, "RPBE": 0.11, "range": "0.04 eV, of values near zero (0.03 eV without RPBE)"}, "top_above_the_free_molecule_eV": {"rev-vdW-DF2": -3.73, "r²SCAN+rVV10": -4.36, "optB88-vdW": -3.63, "RPBE": -2.62, "range": "1.74 eV, 49% of their mean size (0.73 eV without RPBE)", "signs": "agree"}, "reaction_energy_eV": {"rev-vdW-DF2": -0.04, "r²SCAN+rVV10": -0.01, "optB88-vdW": -0.06, "RPBE": 0.04, "range": "0.10 eV, of values near zero (0.05 eV without RPBE)", "signs": "differ, but only by RPBE's"}, "rates": {"about": "By transition-state theory, at kT/h over the highest in free energy of the top and the two sides, with no tunnelling, diffusion or count of equivalent paths. Where two fragments meet, a constant is per site, and is to be multiplied by both coverages. The adsorbate's atoms vibrate harmonically on a rigid slab, with imaginary modes and those under 50 cm⁻¹ raised to that, which understates the entropy of what is loosely bound.", "°C": [200, 300, 400], "forward": {"rev-vdW-DF2_zero_point_change_to_the_top_eV": -0.06, "rev-vdW-DF2_prefactor_over_the_top_at_300_°C_per_s": "1.1e+13", "log10_rate_constant_per_s": {"rev-vdW-DF2": [12.9, 13.0, 13.0], "r²SCAN+rVV10": [12.6, 12.7, 12.8], "optB88-vdW": [12.8, 12.9, 13.0], "RPBE": [12.5, 12.6, 12.7], "range": [0.4, 0.4, 0.3], "range_without_RPBE": [0.3, 0.3, 0.2]}}, "backward": {"rev-vdW-DF2_zero_point_change_to_the_top_eV": -0.05, "rev-vdW-DF2_prefactor_over_the_top_at_300_°C_per_s": "8.5e+12", "log10_rate_constant_per_s": {"rev-vdW-DF2": [12.2, 12.4, 12.5], "r²SCAN+rVV10": [12.2, 12.3, 12.5], "optB88-vdW": [11.8, 12.1, 12.2], "RPBE": [12.6, 12.7, 12.7], "range": [0.8, 0.6, 0.5], "range_without_RPBE": [0.4, 0.3, 0.3]}}, "from_the_gas": {"about": "Of an ideal gas that is trapped at every collision, and then either leaves or takes this step, on 15 sites a nm².", "collisions_per_site_and_s_at_10_Pa": [7100.0, 6500.0, 6000.0], "log10_chance_per_collision": {"rev-vdW-DF2": [0.0, 0.0, 0.0], "r²SCAN+rVV10": [0.0, 0.0, 0.0], "optB88-vdW": [0.0, 0.0, 0.0], "RPBE": [0.0, 0.0, 0.0], "range": [0.0, 0.0, 0.0], "range_without_RPBE": [0.0, 0.0, 0.0]}}}, "in_rev-vdW-DF2": {"apart": {"AlH2(acac)*": "Al to 3 Ir; H to 1 Ir (×2)", "AlH(acac)*": "Al to 3 Ir; H to 1 Ir", "H*": "H to 1 Ir"}, "along_the_path": {"before": {"eV_against_the_top_on_the_structures_mesh": -0.06, "parting_Al1–H17_Å": 2.05, "bonded": "Al to 3 Ir; H to 1 Ir (×2)"}, "top": {"eV_against_the_top_on_the_structures_mesh": 0.0, "parting_Al1–H17_Å": 2.65, "bonded": "Al to 3 Ir; H to 1 Ir (×2)"}, "after": {"eV_against_the_top_on_the_structures_mesh": 0.0, "parting_Al1–H17_Å": 2.73, "bonded": "Al to 3 Ir; H to 1 Ir; H to 2 Ir"}}, "at_the_top": {"bonds_to_the_slab_Å": {"Al1–Ir(s)": [2.43, 2.44, 2.94], "H16–Ir(s)": [1.64], "H17–Ir(s)": [1.68]}, "own_bonds_Å": {"C2–C6": 1.49, "Al1–O7": 1.82, "C6–O7": 1.3, "C6–C8": 1.4, "C8–C10": 1.4, "C10–C11": 1.49, "Al1–O15": 1.82, "C10–O15": 1.3, "Al1–H16": 2.0}, "bader_charge_e": 1.1, "bader_charges_e": {"Al1": 2.33, "C2": 0.02, "C6": 0.72, "O7": -1.29, "C8": -0.05, "C10": 0.71, "C11": 0.01, "O15": -1.3}, "work_function_eV": {"clean": 5.75, "with_it": 3.98}, "d_band_centre_of_the_bonded_atoms_when_clean_eV": -2.13, "largest_move_of_a_slab_atom_Å": 0.19, "wavenumbers_cm-1": "48i 24 32 44 60 94 97 123 155 163 189 261 284 349 369 398 398 411 537 552 624 637 656 707 787 934 935 1000 1006 1012 1016 1169 1287 1337 1345 1355 1407 1413 1426 1427 1513 1521 1664 1942 2921 2945 3002 3007 3060 3062 3120", "structure_Å": "Al1 0.00 0.00 2.08; C2 0.79 2.86 4.79; H3 1.75 2.54 5.23; H4 1.03 3.56 3.98; H5 0.18 3.36 5.55; C6 0.10 1.68 4.19; O7 0.82 0.96 3.39; C8 -1.25 1.40 4.46; H9 -1.80 2.06 5.12; C10 -1.91 0.26 3.97; C11 -3.32 -0.06 4.33; H12 -3.41 -1.13 4.56; H13 -3.94 0.11 3.43; H14 -3.69 0.55 5.15; O15 -1.34 -0.58 3.15; H16 1.32 -1.46 1.75; H17 -1.01 2.32 1.31; Ir(s) 1.04 -1.13 0.17; Ir(s) -0.39 1.34 0.09; Ir(s) -1.77 -1.09 0.01"}}, "notes": ["No barrier was sought between the gas and its adsorbed state."], "doubts": ["Some of these results are doubtful; see the notes after them."], "notes_on_the_results": {"doubts": ["AlH2(acac)* is 3.65 eV higher in rev-vdW-DF2 in the lowest pose found with no bond past the usual limit."]}, "run_times": ["a search for a fragment's poses with the learned potential PET-MAD (113 atoms): 1,302 s on 16 vCPUs (AMD EPYC).", "a search for a step's saddles with the learned potential PET-MAD, 2 runs (113 atoms): 2,136 to 2,278 s each on 16 vCPUs (AMD EPYC, Intel Xeon).", "rev-vdW-DF2 search for a saddle and its ends in our DFT code, with the learned potential PET-MAD choosing the steps, 3 runs (113 atoms): 795 to 2,617 s each on 16 vCPUs (AMD EPYC).", "rev-vdW-DF2 relaxation of a slab in our DFT code (96 atoms): 58 s on 16 vCPUs (AMD EPYC).", "rev-vdW-DF2 single point on a slab in our DFT code, with a search for lower electronic states, 3 runs (96 to 113 atoms): 37 to 1,045 s each on 16 vCPUs (AMD EPYC, Intel Xeon).", "r²SCAN+rVV10 single point on a slab in our DFT code, with a search for lower electronic states, 2 runs (96 to 113 atoms): 276 to 837 s each on 16 vCPUs (AMD EPYC, Intel Xeon).", "optB88-vdW single point on a slab in our DFT code, with a search for lower electronic states, 2 runs (96 to 113 atoms): 70 to 190 s each on 16 vCPUs (AMD EPYC, Intel Xeon).", "RPBE single point on a slab in our DFT code, with a search for lower electronic states, 2 runs (96 to 113 atoms): 52 to 201 s each on 16 vCPUs (AMD EPYC, Intel Xeon).", "searches for saddles and their ends with a learned potential, and not DFT (113 atoms): 25 s on one shared H100.", "rev-vdW-DF2 force constants of an adsorbate by finite differences in our DFT code, 3 runs (113 atoms): 1,175 to 3,215 s each on 16 vCPUs (AMD EPYC, Intel Xeon)."]}